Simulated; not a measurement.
{"formula": "Ca4Sb2Te", "space_group": "I-42d", "property": "spin–orbit splittings at the band edges", "method": {"name": "r²SCAN with spin–orbit coupling", "program": "dft", "known_error": "In our tests on 11 semiconductors with no atom heavier than tellurium, r²SCAN's split-off energies were typically 5% under the measured ones (in Carrier and Wei, arXiv:cond-mat/0403409), while its gaps are usually too narrow, and its spin splittings have had only one test against measurement (Sakano et al., arXiv:1205.3005)."}, "notes": ["The bands, and so the gap, were made self-consistent with spin–orbit coupling, with no atom moved.", "Coordinates of k are in the reciprocal axes of the conventional cell.", "The remaining notes are on the crystal's structure and ground state.", "The gap in r²SCAN+rVV10 is typically 20 to 30% too narrow, by our tests.", "With spin–orbit coupling a gap in r²SCAN+rVV10 is usually too narrow, so it needn't be nearer the real one than the gap without."], "values": {"r²SCAN_gap_without_the_coupling_eV": 1.59, "r²SCAN_gap_with_the_coupling_eV": 1.4, "valence_top_at": "Γ", "conduction_bottom_at": "near k = (0.75, 0.25, 0.17)", "valence_split_off_energy_eV": 0.59, "valence_spin_splitting_meV": 0, "valence_spin_splitting_coefficient_α_eV_Å": "under 0.05", "conduction_spin_splitting_meV": 0}, "structure": {"cell": {"a": 9.439, "c": 9.434}, "sites": [["Ca", "16e", 0.0753, 0.1745, 0.3075], ["Sb", "8d", 0.3686, 0.25, 0.125], ["Te", "4a", 0, 0, 0]], "relaxed_in": "r²SCAN+rVV10", "starting_structure": "a calculated one from the Alexandria database"}, "ground_state": {"method": "r²SCAN+rVV10", "program": "dft", "energy_above_hull_meV_per_atom": 0, "magnetic_order": "none"}, "notes_on_the_results": {"notes": ["Without the coupling, the valence edge at Γ has three levels within 169 meV. With it, the second pair of levels there lies 92 meV lower than the first, and the third 649 meV lower. That fits one threefold level which the crystal field has split, with a split-off energy of 585 meV, though the levels' orbitals weren't examined.", "Without the coupling, the conduction edge isn't a threefold level that lies clear of the other bands, so it gets no split-off energy.", "Spins at the valence edge: the band's two branches lie within 1 meV of each other. Near Γ they have no splitting that is linear in k, or one with a coefficient under 0.05 eV Å. The fit gives about 0.024, which is too small to be resolved here.", "Spins at the conduction edge: the band's two branches lie within 1 meV of each other. The edge is a valley away from the k-points at which time reversal makes them meet, so it has no linear coefficient."]}, "run_times": {"this_property": ["r²SCAN single point, 2 runs (14 atoms): 10 s (3×3×3 k-mesh) and 27 s (5×5×5 k-mesh) on 4 vCPUs (Intel Xeon 6975P-C).", "r²SCAN single point with band energies (14 atoms, 3×3×3 k-mesh, bands at 42 k-points): 25 s on 4 vCPUs (AMD EPYC 9R45).", "r²SCAN single point with band energies (14 atoms, 3×3×3 k-mesh, bands at 16 k-points): 3 s on one H100 GPU.", "r²SCAN+SOC single point with band energies (14 atoms, 3×3×3 k-mesh, with a search for the band edges over many further k-points): 1.7 min on 16 vCPUs (AMD EPYC).", "Together these used 31 vCPU-minutes and 3 s of an H100."]}}